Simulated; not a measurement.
{"formula": "Tl2HgVCl6", "space_group": "I4/m", "property": "relaxed structure and formation energy", "method": {"name": "r²SCAN+U+rVV10 (U = 1 eV on V)", "program": "our DFT code", "known_error": "On oxides and halides with a U in our tests, it missed measured formation enthalpies by 0.03 eV per atom and volumes by 2% on average. Its competing phases and elements may have used any of our builds. Put on one zero, their energies agreed within 0.13 meV per atom in nine of ten, but about one magnetic run in fifty ended in another state."}, "notes": ["A learned potential took the relaxation's first steps, and DFT finished it. No distortion of lower symmetry was looked for, except any that an order of spins or orbitals brings, so the crystal may be unstable against one.", "The values with spin–orbit coupling rest on a further run, with no atom moved and the spins started along c. All the others leave it out. In our tests on six compounds, our DFT code and VASP differed by 0.01 eV per atom on average in the coupling's effect on the formation energy.", "The hull is built from a list of measured and predicted phases of these elements, in the same method. Most of those were relaxed by a learned potential and then loosely by DFT, which in a few left the potential's cell as it was.", "The energies of the metals with a U, and of O₂, F₂ and Cl₂, each have a shift that is fitted to measured formation enthalpies.", "A label such as Cl1 counts that element's sites, in the structure's order.", "Our list of phases has no other structure of this formula, so none was compared.", "In our tests on five chlorides and bromides, the gap in r²SCAN with a U was up to 1.5 eV too narrow.", "r²SCAN+U+rVV10 can choose the wrong magnetic order, or give one to a crystal that really has none."], "caution": "Some of these results are doubtful; see the notes after them.", "structure": {"cell": {"a": 6.943, "c": 10.622}, "sites": [["Tl", "4d", 0, 0.5, 0.25], ["Hg", "2a", 0, 0, 0], ["V", "2b", 0, 0, 0.5], ["Cl", "4e", 0, 0, 0.2639], ["Cl", "8h", 0.1918, 0.3214, 0]], "relaxed_in": "r²SCAN+U+rVV10 (U = 1 eV on V)", "before_relaxation": {"source": "a calculated one from the Alexandria database", "space_group": "R3", "cell": {"a": 7.604, "c": 20.43}, "sites": [["Tl", "3a", 0, 0, 0], ["Tl", "3a", 0, 0, 0.4714], ["Hg", "3a", 0, 0, 0.1723], ["V", "3a", 0, 0, 0.6644], ["Cl", "9b", 0.0149, 0.7583, 0.5968], ["Cl", "9b", 0.0863, 0.4117, 0.396]]}}, "values": {"formation_energy_eV_per_atom": -1.167, "energy_above_hull_meV_per_atom": 59, "band_gap_eV": 1.02, "gap_is_direct": false, "least_direct_gap_eV": 1.11, "density_g_per_cm3": 5.66, "volume_Å3_per_atom": 25.6, "magnetic_order": "ferromagnetic", "kind_of_order_is_decided_in_this_method": true, "net_moment_μB_per_formula_unit": 3.0, "formation_energy_with_spin_orbit_eV_per_atom": -1.125, "band_gap_with_spin_orbit_eV": 1.03, "dimensions_of_bonding": 3, "is_polar": false, "nearest_neighbours_Å": {"V–Cl": 2.47, "Hg–Cl": 2.6, "Tl–Cl": 3.22}, "neighbours": {"Tl": "8 Cl (4 at 3.22 and 4 at 3.47 Å) [4 more Cl at 4.08 Å]", "Hg": "6 Cl (4 at 2.60 and 2 at 2.80 Å) [HgCl₆ octahedron]", "V": "6 Cl (4 at 2.47 and 2 at 2.51 Å) [VCl₆ octahedron]", "Cl1": "1 V at 2.51 Å, 1 Hg at 2.80 Å (V–Cl–Hg 180°) and 4 Tl at 3.47 Å", "Cl2": "1 V at 2.47 Å, 1 Hg at 2.60 Å (V–Cl–Hg 151°) and 2 Tl at 3.22 Å"}, "lowest_mixture_of_other_formulas": [{"formula": "Tl3V2Cl9", "space_group": "P6_3/mmc", "share_of_atoms": 0.7, "formation_energy_eV_per_atom": -1.391, "structure_is_by_analogy": true}, {"formula": "HgCl", "space_group": "I4/mmm", "share_of_atoms": 0.2, "formation_energy_eV_per_atom": -0.682, "structure_is_from": "the Materials Project"}, {"formula": "TlCl", "space_group": "Pm-3m", "share_of_atoms": 0.1, "formation_energy_eV_per_atom": -1.158, "structure_is_from": "the Materials Project"}], "energy_above_that_mixture_meV_per_atom": 59}, "notes_on_the_results": {"notes": ["The crystal's relaxation moved far from the starting structure.", "The crystal's relaxation began in space group R3 with 10 atoms in the primitive cell, and didn't keep that symmetry, though it ended within 0.03 Å of some that it had lacked.", "Through its 8 Cl, Tl shares edges with 6 Tl, 4 Hg and 4 V, and corners with 4 Tl. Through its 6 Cl, Hg shares edges with 8 Tl, and corners with 6 V. Through its 6 Cl, V shares edges with 8 Tl, and corners with 6 Hg.", "The formation energy is relative to hcp Tl, solid Hg, V's fitted energy and Cl₂'s fitted energy.", "Occupations of the d shells' natural orbitals, out of 1 for each spin, with U = 1 eV on V: V, majority 0.99 × 2, 0.95, 0.16 × 2 and minority 0.13, 0.12, 0.04 × 3.", "The band gap is indirect, from the zone-boundary point k = (0.5, 0.5, 0) to Γ. Both edges of the gap belong to the majority spin. The least direct gap within one spin lies at Γ. Here k is in the reciprocal axes of the conventional cell."]}, "run_times": {"relaxation_and_ground_state": ["The learned potential PET-OMat, first guess at the structure, which DFT may not use (10 atoms): 11 s on 4 vCPUs (AMD EPYC).", "Our DFT code, r²SCAN+U+rVV10 single point, 2 runs (10 atoms, spin-polarised): 57 s (4×4×4 k-mesh, light settings) and 89 s (3×3×3 k-mesh) on 4 vCPUs (Intel Xeon).", "Our DFT code, r²SCAN+U+rVV10 single point (10 atoms, 48 k-points, spin-polarised, light settings): 42 s on 16 vCPUs (Intel Xeon).", "Our DFT code, r²SCAN+U+rVV10 search for the lowest filling of the orbitals (10 atoms, 2×2×2 k-mesh, spin-polarised, light settings): 8.2 min on 4 vCPUs (Intel Xeon).", "Our DFT code, r²SCAN+U+rVV10 single point, 4 runs (10 atoms): from 18 s (48 k-points, light settings) to 58 s (3×3×3 k-mesh, spin-polarised) on 4 vCPUs (Intel Xeon), summing to 2.9 min.", "Our DFT code, r²SCAN+U+rVV10 single point, 16 runs (spin-polarised): from 10 s (10 atoms, 60 k-points, light settings) to 81 s (20 atoms, 32 k-points, light settings) on 16 vCPUs, summing to 9.3 min.", "Our DFT code, r²SCAN+U+rVV10 relaxation, 12 runs (spin-polarised): from 18 s (20 atoms, 90 k-points, 2 steps) to 6.2 min (20 atoms, 80 k-points, 13 steps) on 16 vCPUs, summing to 17 min.", "Our DFT code, r²SCAN+U+rVV10 single point with band energies, 3 runs (10 atoms, spin-polarised): from 8 s (3×3×3 k-mesh, bands at 16 k-points) to 56 s (180 k-points, bands at 113 k-points) on 16 vCPUs, summing to 79 s.", "Our DFT code, r²SCAN+U+rVV10+SOC single point with band energies (10 atoms, 3×3×3 k-mesh, bands at 16 k-points): 20 s on 16 vCPUs (Intel Xeon).", "Together these used 8.5 vCPU-hours."]}}